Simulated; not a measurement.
{"formula": "Zr8Rh3Ag", "space_group": "P4/mmm", "property": "orbital make-up of the electronic states", "method": {"name": "r²SCAN, with Löwdin's projections of the states", "program": "our DFT code", "known_error": "In our tests on 61 crystals, our DFT code and VASP agreed within 0.05 eV on a centre and 1 point on a share nine times in ten, but another choice of orbitals often changes a share by 10 to 60% of itself, and typically moves a centre by 0.1 eV, or by 0.3 for an early metal's d and 0.7 for a metal's p."}, "notes": ["Our DFT code projects the states on free atoms' orbitals, made orthogonal by Löwdin's method, and our own script averages over energy, so counts and shares are approximate.", "A shell's centre is the mean energy of the middle 80% of its filled states, over all its element's atoms, and its marks are the means around their 10% and 90% points. Its count includes its share of the bonds, so a formally empty shell has one too.", "Energies are from the Fermi level, and states are counted down to −12 eV, or −17 for Zr 4d. A shell may have gaps between its marks, so its centre is a mean and needn't be a level. Weight in a distant band can pull a mark far out, and the centre too.", "Densities of states are of both spins, and are converged to about 5%, except beside narrow peaks and in dips. Those at the Fermi level are averaged over about 0.1 eV, so beside a steep edge they take in its tail.", "The rest of the states lies in shells that aren't named, such as most elements' outer s, or in no orbital, as between the atoms. Most metals' empty p shells aren't projected on, so their neighbours' counts and shares take in part of that weight."], "structure": {"cell": {"a": 3.297, "c": 21.868}, "sites": [["Zr", "2g", 0, 0, 0.1677], ["Zr", "2g", 0, 0, 0.3174], ["Zr", "2h", 0.5, 0.5, 0.0748], ["Zr", "2h", 0.5, 0.5, 0.412], ["Rh", "1a", 0, 0, 0], ["Rh", "2h", 0.5, 0.5, 0.2424], ["Ag", "1b", 0, 0, 0.5]], "relaxed_in": "r²SCAN", "starting_structure": "a calculated one, made by putting other elements into a structure from the Materials Project or the Crystallography Open Database and relaxing it with the learned potential PET-OMat"}, "values": {"filled_shells": {"Zr 4d": {"electrons_per_atom": 3.0, "centre_eV": -1.75, "lower_mark_eV": -3.9, "upper_mark_eV": -0.4}, "Rh 4d": {"electrons_per_atom": 8.3, "centre_eV": -3.03, "lower_mark_eV": -4.0, "upper_mark_eV": -1.4}, "Ag 4d": {"electrons_per_atom": 9.7, "centre_eV": -5.31, "lower_mark_eV": -5.7, "upper_mark_eV": -4.6}}, "states_at_the_fermi_level_per_eV_per_atom": 0.65, "mean_states_per_eV_per_atom_in_ranges_from_the_fermi_level": {"−1.5 to 0 eV": 1.0, "−0.3 to 0 eV": 0.7, "0 to 0.3 eV": 0.61, "0 to 1.5 eV": 0.92}, "shares_at_the_fermi_level_percent": {"Zr 4d": 58, "Rh 4d": 23, "Ag 4d": 1, "the rest": 19}, "states_at_the_fermi_level_per_eV_per_atom_of_its_element": {"Zr 4d": 0.57, "Rh 4d": 0.59, "Ag 4d": 0.047}}, "ground_state": {"method": "r²SCAN", "program": "our DFT code", "energy_above_hull_meV_per_atom": 0, "magnetic_order": "none"}, "notes_on_the_results": {"notes": ["Within 1.5 eV of the Fermi level the density of states, per eV and atom and averaged over about 0.1 eV, is highest (2.00) at −0.75 eV. It stays above half of that from −0.97 to −0.53 eV. Within 1.5 eV of the Fermi level it is lowest (0.55) at +0.30 eV."]}, "run_times": {"this_property": ["Our DFT code, r²SCAN single point with density of states (12 atoms, 363 k-points, 1,200-point k-mesh for the density of states): 24 s on 16 vCPUs (AMD EPYC)."]}}